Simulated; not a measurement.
{"series": "The ions of NbHₙ, in the gas", "what_changes": "the number of H ligands, n", "about": "These values are gathered from the members' own records, and the series may have further members that aren't given here. A pair of members is compared in the methods that have both. The methods disagree on it if two put it in opposite orders, each by more than any stated margin, and it's otherwise too close to tell if one is within that margin. Signs are counted likewise. A percentage is null where the mean size is within the margin. Agreement between methods doesn't show that they're right.", "quantities": [{"quantity": "the vertical ionisation energy, in eV", "methods_and_checks": ["Single points in PySCF, in a triple-zeta basis with diffuse functions (quadruple zeta for CCSD(T)), on ωB97X-D3(BJ) structures, with a shared spin–orbit shift and, unless the value is vertical, zero-point energy. A member may never have been made. The check that follows covers only the members that are marked as within it. On 24 measured vertical ionisation energies of transition metals' compounds (d⁰ and d¹⁰ halides and oxides, metallocenes and two carbonyls), ωB97M-V is off by a mean of 0.22 eV (2.3%), which passes the limit of 5% that was set beforehand, as do its trends."], "members": [{"member": "NbH", "ωB97M-V": 6.93, "PBE0-D3(BJ)": 7.15, "r²SCAN-D4": 7.27, "B2GP-PLYP-D3(BJ)": 6.99, "CCSD(T)": 7.05}, {"member": "NbH2", "note": "The lowest state of NbH2⁺ at the neutral's structure differs from the neutral's by more than one electron's orbital, so a spectrum's first strong band may be another's.", "ωB97M-V": 7.53, "PBE0-D3(BJ)": 7.64, "r²SCAN-D4": 7.7, "B2GP-PLYP-D3(BJ)": 7.55, "CCSD(T)": 7.58}, {"member": "NbH3", "note": "NbH3 keeps 1 imaginary mode, of up to 93i cm⁻¹, which pushing the atoms that way didn't remove.", "ωB97M-V": 8.31, "PBE0-D3(BJ)": 8.33, "r²SCAN-D4": 8.34, "B2GP-PLYP-D3(BJ)": 8.3, "CCSD(T)": 8.26}, {"member": "NbH4", "ωB97M-V": 8.4, "PBE0-D3(BJ)": 8.39, "r²SCAN-D4": 8.37, "B2GP-PLYP-D3(BJ)": 8.34, "CCSD(T)": 8.3}, {"member": "NbH5", "ωB97M-V": 11.17, "PBE0-D3(BJ)": 10.99, "r²SCAN-D4": 10.9, "B2GP-PLYP-D3(BJ)": 11.17, "CCSD(T)": 11.13}], "agreement": {"margin": 0.05, "all methods": {"on_each_member's_sign": {"agree": 5, "disagree": 0}, "on_each_pair's_order": {"agree": 9, "disagree": 0, "too_close_to_tell": 1}}, "PBE0-D3(BJ) against ωB97M-V": {"on_each_member's_sign": {"agree": 5, "disagree": 0}, "on_each_pair's_order": {"agree": 10, "disagree": 0}, "mean_difference": 0.032, "mean_absolute_difference_as_percent_of_the_mean_size": 1.3, "mean_absolute_difference_in_changes_between_members_as_percent_of_their_mean_size": 9.8}, "r²SCAN-D4 against ωB97M-V": {"on_each_member's_sign": {"agree": 5, "disagree": 0}, "on_each_pair's_order": {"agree": 9, "disagree": 0, "too_close_to_tell": 1}, "mean_difference": 0.048, "mean_absolute_difference_as_percent_of_the_mean_size": 2.0, "mean_absolute_difference_in_changes_between_members_as_percent_of_their_mean_size": 15.2}, "B2GP-PLYP-D3(BJ) against ωB97M-V": {"on_each_member's_sign": {"agree": 5, "disagree": 0}, "on_each_pair's_order": {"agree": 9, "disagree": 0, "too_close_to_tell": 1}, "mean_difference": 0.002, "mean_absolute_difference_as_percent_of_the_mean_size": 0.4, "mean_absolute_difference_in_changes_between_members_as_percent_of_their_mean_size": 2.9}, "CCSD(T) against ωB97M-V": {"on_each_member's_sign": {"agree": 5, "disagree": 0}, "on_each_pair's_order": {"agree": 9, "disagree": 0, "too_close_to_tell": 1}, "mean_difference": -0.004, "mean_absolute_difference_as_percent_of_the_mean_size": 0.9, "mean_absolute_difference_in_changes_between_members_as_percent_of_their_mean_size": 5.8}}}, {"quantity": "the adiabatic ionisation energy, in eV", "methods_and_checks": ["Single points in PySCF, in a triple-zeta basis with diffuse functions (quadruple zeta for CCSD(T)), on ωB97X-D3(BJ) structures, with a shared spin–orbit shift and, unless the value is vertical, zero-point energy. A member may never have been made. Each ion has the lowest form that any start reached. Other isomers weren't searched for, and may lie lower. The check that follows covers only the members that are marked as within it. On 23 measured adiabatic ionisation energies of transition metals' compounds (small oxides, carbonyls, Cp compounds and three monofluorides), ωB97M-V is off by a mean of 0.22 eV (2.9%), which passes the limit of 5% that was set beforehand, as do its trends."], "members": [{"member": "NbH", "ωB97M-V": 6.92, "PBE0-D3(BJ)": 7.14, "r²SCAN-D4": 7.26, "B2GP-PLYP-D3(BJ)": 6.98, "CCSD(T)": 7.05}, {"member": "NbH2", "note": "NbH2⁺ has 1 new H–H contact at a bonding distance (0.78 Å). So this value isn't comparable with an intact ion's.", "ωB97M-V": 7.02, "PBE0-D3(BJ)": 7.07, "r²SCAN-D4": 7.18, "B2GP-PLYP-D3(BJ)": 7.03, "CCSD(T)": 7.11}, {"member": "NbH3", "note": "NbH3 keeps 1 imaginary mode, of up to 93i cm⁻¹, which pushing the atoms that way didn't remove.", "ωB97M-V": 8.01, "PBE0-D3(BJ)": 8.06, "r²SCAN-D4": 8.12, "B2GP-PLYP-D3(BJ)": 8.0, "CCSD(T)": 7.99}, {"member": "NbH4", "note": "NbH4⁺ has 2 new H–H contacts at a bonding distance (0.89 Å). So this value isn't comparable with an intact ion's.", "ωB97M-V": 7.71, "PBE0-D3(BJ)": 7.61, "r²SCAN-D4": 7.77, "B2GP-PLYP-D3(BJ)": 7.67, "CCSD(T)": 7.77}, {"member": "NbH5", "note": "NbH5⁺ has 2 new H–H contacts at a bonding distance (0.87, 0.88 Å). So this value isn't comparable with an intact ion's.", "ωB97M-V": 7.71, "PBE0-D3(BJ)": 7.7, "r²SCAN-D4": 7.87, "B2GP-PLYP-D3(BJ)": 7.75, "CCSD(T)": 7.83}], "agreement": {"margin": 0.05, "all methods": {"on_each_member's_sign": {"agree": 5, "disagree": 0}, "on_each_pair's_order": {"agree": 8, "disagree": 1, "too_close_to_tell": 1}}, "PBE0-D3(BJ) against ωB97M-V": {"on_each_member's_sign": {"agree": 5, "disagree": 0}, "on_each_pair's_order": {"agree": 8, "disagree": 1, "too_close_to_tell": 1}, "mean_difference": 0.042, "mean_absolute_difference_as_percent_of_the_mean_size": 1.2, "mean_absolute_difference_in_changes_between_members_as_percent_of_their_mean_size": 24.4}, "r²SCAN-D4 against ωB97M-V": {"on_each_member's_sign": {"agree": 5, "disagree": 0}, "on_each_pair's_order": {"agree": 8, "disagree": 1, "too_close_to_tell": 1}, "mean_difference": 0.166, "mean_absolute_difference_as_percent_of_the_mean_size": 2.2, "mean_absolute_difference_in_changes_between_members_as_percent_of_their_mean_size": 21.3}, "B2GP-PLYP-D3(BJ) against ωB97M-V": {"on_each_member's_sign": {"agree": 5, "disagree": 0}, "on_each_pair's_order": {"agree": 8, "disagree": 0, "too_close_to_tell": 2}, "mean_difference": 0.012, "mean_absolute_difference_as_percent_of_the_mean_size": 0.4, "mean_absolute_difference_in_changes_between_members_as_percent_of_their_mean_size": 8.7}, "CCSD(T) against ωB97M-V": {"on_each_member's_sign": {"agree": 5, "disagree": 0}, "on_each_pair's_order": {"agree": 9, "disagree": 0, "too_close_to_tell": 1}, "mean_difference": 0.076, "mean_absolute_difference_as_percent_of_the_mean_size": 1.1, "mean_absolute_difference_in_changes_between_members_as_percent_of_their_mean_size": 12.5}}}, {"quantity": "the adiabatic electron affinity, in eV", "methods_and_checks": ["Single points in PySCF, in a triple-zeta basis with diffuse functions (quadruple zeta for CCSD(T)), on ωB97X-D3(BJ) structures, with a shared spin–orbit shift and, unless the value is vertical, zero-point energy. A member may never have been made. Each ion has the lowest form that any start reached. Other isomers weren't searched for, and may lie lower. The check that follows covers only the members that are marked as within it. On 36 measured adiabatic electron affinities of transition metals' compounds (mostly oxides and carbonyls, with only two halides), ωB97M-V is off by a mean of 0.20 eV (9.8%), which passes the limit of 12% that was set beforehand, as do its trends."], "members": [{"member": "NbH", "note": "The methods disagree on the spin of NbH⁻: the sextet is lower in PBE0-D3(BJ) and r²SCAN-D4, by up to 0.25 eV. The relaxed NbH⁻ is taken as the quartet in every method. In the reference determinant of B2GP-PLYP-D3(BJ), NbH⁻ is a mixture of spins (⟨S²⟩ is 4.09, against 3.75 for a pure quartet), which makes B2GP-PLYP-D3(BJ) less sure.", "ωB97M-V": 0.72, "PBE0-D3(BJ)": 0.53, "r²SCAN-D4": 0.53, "B2GP-PLYP-D3(BJ)": 0.62, "CCSD(T)": 0.84}, {"member": "NbH2", "ωB97M-V": 0.94, "PBE0-D3(BJ)": 1.05, "r²SCAN-D4": 1.11, "B2GP-PLYP-D3(BJ)": 0.86, "CCSD(T)": 0.99}, {"member": "NbH3", "note": "NbH3 keeps 1 imaginary mode, of up to 93i cm⁻¹, which pushing the atoms that way didn't remove.", "ωB97M-V": 1.32, "PBE0-D3(BJ)": 1.39, "r²SCAN-D4": 1.44, "B2GP-PLYP-D3(BJ)": 1.27, "CCSD(T)": 1.38}, {"member": "NbH4", "ωB97M-V": 1.74, "PBE0-D3(BJ)": 1.74, "r²SCAN-D4": 1.8, "B2GP-PLYP-D3(BJ)": 1.65, "CCSD(T)": 1.73}, {"member": "NbH5", "ωB97M-V": 1.75, "PBE0-D3(BJ)": 1.71, "r²SCAN-D4": 1.7, "B2GP-PLYP-D3(BJ)": 1.63, "CCSD(T)": 1.72}], "agreement": {"margin": 0.05, "all methods": {"on_each_member's_sign": {"agree": 5, "disagree": 0}, "on_each_pair's_order": {"agree": 9, "disagree": 0, "too_close_to_tell": 1}}, "PBE0-D3(BJ) against ωB97M-V": {"on_each_member's_sign": {"agree": 5, "disagree": 0}, "on_each_pair's_order": {"agree": 9, "disagree": 0, "too_close_to_tell": 1}, "mean_difference": -0.01, "mean_absolute_difference_as_percent_of_the_mean_size": 6.3, "mean_absolute_difference_in_changes_between_members_as_percent_of_their_mean_size": 24.8}, "r²SCAN-D4 against ωB97M-V": {"on_each_member's_sign": {"agree": 5, "disagree": 0}, "on_each_pair's_order": {"agree": 9, "disagree": 0, "too_close_to_tell": 1}, "mean_difference": 0.022, "mean_absolute_difference_as_percent_of_the_mean_size": 9.1, "mean_absolute_difference_in_changes_between_members_as_percent_of_their_mean_size": 31.1}, "B2GP-PLYP-D3(BJ) against ωB97M-V": {"on_each_member's_sign": {"agree": 5, "disagree": 0}, "on_each_pair's_order": {"agree": 9, "disagree": 0, "too_close_to_tell": 1}, "mean_difference": -0.088, "mean_absolute_difference_as_percent_of_the_mean_size": 6.8, "mean_absolute_difference_in_changes_between_members_as_percent_of_their_mean_size": 5.6}, "CCSD(T) against ωB97M-V": {"on_each_member's_sign": {"agree": 5, "disagree": 0}, "on_each_pair's_order": {"agree": 9, "disagree": 0, "too_close_to_tell": 1}, "mean_difference": 0.038, "mean_absolute_difference_as_percent_of_the_mean_size": 4.2, "mean_absolute_difference_in_changes_between_members_as_percent_of_their_mean_size": 12.9}}}, {"quantity": "the peak of the total cross section for ionisation by electrons, in Å²", "methods_and_checks": ["The binary-encounter-Bethe (BEB) model, on PySCF's Hartree–Fock orbitals with its threshold moved to DFT's ionisation energy, or on G₀W₀'s levels from ωB97X-D3(BJ). Both have core potentials beyond Ne. On 1 measured peak cross section of a transition metal's compound, BEB on Hartree–Fock's levels is off by 0.30 Å² (2.0%), but that is too few to judge."], "members": [{"member": "NbH", "BEB on Hartree–Fock's levels": 6.99, "BEB on G₀W₀'s levels": 8.1}, {"member": "NbH2", "BEB on Hartree–Fock's levels": 7.01, "BEB on G₀W₀'s levels": 7.84}, {"member": "NbH3", "note": "NbH3 keeps 1 imaginary mode, of up to 93i cm⁻¹, which pushing the atoms that way didn't remove.", "BEB on Hartree–Fock's levels": 7.34, "BEB on G₀W₀'s levels": 7.84}, {"member": "NbH4", "BEB on Hartree–Fock's levels": 6.97, "BEB on G₀W₀'s levels": 7.63}, {"member": "NbH5", "BEB on Hartree–Fock's levels": 7.46, "BEB on G₀W₀'s levels": 7.97}], "agreement": {"BEB on G₀W₀'s levels against BEB on Hartree–Fock's levels": {"on_each_member's_sign": {"agree": 5, "disagree": 0}, "on_each_pair's_order": {"agree": 6, "disagree": 3, "too_close_to_tell": 1}, "mean_difference": 0.722, "mean_absolute_difference_as_percent_of_the_mean_size": 10.1, "mean_absolute_difference_in_changes_between_members_as_percent_of_their_mean_size": 115.8}}}, {"quantity": "the mean static electronic polarisability, in Å³", "methods_and_checks": ["ωB97M-V without its VV10 term, in PySCF, with all electrons in x2c-TZVPPall and diffuse functions. The polarisability is the electronic part alone, from the dipole in small static fields. The check that follows covers only the members that are marked as within it. On 16 measured polarisabilities (of hydrides, halides, three metallocenes and OsO4), ωB97M-V is off by a mean of 0.31 Å³ (3.6%), which passes the limit of 6% that was set beforehand, as do its trends."], "members": [{"member": "NbH", "ωB97M-V": 13.0}, {"member": "NbH2", "note": "It has no value, since the dipole didn't change linearly with the field."}, {"member": "NbH3", "note": "It has no value, since the dipole didn't change linearly with the field. NbH3 keeps 1 imaginary mode, of up to 93i cm⁻¹, which pushing the atoms that way didn't remove."}, {"member": "NbH4", "ωB97M-V": 7.69}, {"member": "NbH5", "ωB97M-V": 7.66}]}]}